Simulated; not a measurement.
{"step": "Cu(cyclo[CH2CH2CHCHCH2CHCHCH])(hfac)* → Cu(hfac)* + cyclo[CH2CH2CHCHCH2CHCHCH]*", "abbreviations": {"hfac": "hexafluoroacetylacetonate, C5HO2F6"}, "face": "θ-CuAl₂(001)", "about": "Part of a network of reactions for the thermal atomic layer deposition of CuAl2 on itself. The slab was cut from the crystal at rev-vdW-DF2's lattice (a = 6.044, c = 4.870 Å), and is 7.1 Å thick, with its lowest 55% of atoms held and Al outermost. In rev-vdW-DF2 it had the lowest surface energy of 29 endings of 9 low-index faces that aren't polar, each in its smallest cell, at chemical potentials midway between those of the film's equilibria with its two neighbouring solids. In rev-vdW-DF2's tests of this slab with Cl, CO and an adatom, a finer k-mesh than the energies' moved an energy of adsorption by up to 0.07 eV (5.8%), a wider cell (where the site was the same) by 0.02 eV (1.8%), and more held layers by 0.10 eV (8.0%), where the percentages are of those energies' mean size. The film is taken to be this form of the crystal, though it may grow in another, or be amorphous.", "method": "Plane-wave PAW DFT in our DFT code. rev-vdW-DF2 made the structures and vibrations, from starts that learned potentials proposed, and r²SCAN+rVV10, optB88-vdW and RPBE are single points on those structures. optB88-vdW is close kin to rev-vdW-DF2, so their agreement shows little, and RPBE has no dispersion, so it binds large fragments too weakly. A star marks what is adsorbed. Each fragment is alone in its cell on a clean face, where a film that grows is crowded and rough. Energies are electronic, with no zero-point energy unless they say so. The slab is Al80Cu30, with its lowest 60 atoms held, in a cell of 1.83 nm² by 25 Å, with a dipole correction. Its k-mesh is 2×2 shifted for structures and 3×3 for energies, which are extrapolated from a Gaussian smearing of 0.2 eV. Each energy had a search for lower electronic states. rev-vdW-DF2's also tested for a magnet, and the other methods have spin only where it found one. Wavenumbers are with the slab held still, so by the reduced mass the stretch of a bond to one of its atoms is too low, by up to about half where that atom is much the lighter. Reactants and products are each at their lowest found, and apart, from runs that aren't among those timed here. Atoms count as bonded within 1.22 times the sum of their covalent radii plus 0.1 Å, and hollows of different stacking aren't told apart.", "search": "The learned potential PET-MAD began 64 scans, and refined the lowest, which it also tried at 24 other places. Another learned potential climbed from 32 copies of the lowest tops. DFT tried 2 of the lowest paths, and a lower one may exist. Moves between sites and conformers are taken to be faster than the step. One calculator jumped between all these structures, which is the likely cause of any warning on its trajectory's energy.", "known_errors": ["Against 15 barriers of small molecules on Ru, Rh, Ir and NiAl, derived from measurements (three are those of functionals that match molecular beams, one of them RPBE), the mean absolute error was 0.41 eV (46% of the mean size) in rev-vdW-DF2, 0.50 (55%) in r²SCAN+rVV10, 0.35 (39%) in optB88-vdW and 0.16 (18%) in RPBE. On average rev-vdW-DF2 put the 7 from the gas 0.56 eV (77%) too low, the 5 splittings on the surface 0.29 eV (31%) too low and the 3 recombinations 0.28 eV (22%) too high. In rev-vdW-DF2, 29 differences between them of over 0.2 eV (0.87 on average) were 58% off, and 86% had the right sign. So rev-vdW-DF2 missed our pass mark (0.2 eV and 25%, with differences under 50% off and 85% right in sign). RPBE met it. Trends between faces are barely tested. No measured case had a halogen, a precursor or a large ligand, or was on Mo or a silicide.", "In all 26 whole reactions that were checked against tabulated enthalpies (of metal halides, carbonyls and RuO₄), all four methods put the way from the gaseous precursor to the film too far uphill, by a mean 1.6 to 1.9 eV a molecule (47% to 57% of the mean size). Their spread doesn't show this error, and how it's shared among the steps is unknown.", "A random 162 steps were searched again on PET-MAD alone, about three times as hard and from another seed. In rev-vdW-DF2 its top was over 0.1 eV lower (about 14% of a typical barrier) in 24, and that much higher in 11. Only 10 of the lower ones were converged saddles that lead to the products, and those were at most 0.5 eV lower.", "As a test of the program alone, VASP made r²SCAN+rVV10 single points on the same structures for 1099 steps of smaller fragments without spin. Its barriers differed from our DFT code's by a mean 0.004 eV (0.6% of their mean size), and by at most 0.03."], "outcome": "The top is a saddle that was converged on DFT's forces, with a negative curvature along its mode. DFT relaxations from its two sides gave the structures before and after it. Those could stop at 0.05 eV/Å, so either may be a shelf and no true minimum.", "top_above_the_reactants_eV": {"rev-vdW-DF2": 1.21, "r²SCAN+rVV10": 1.3, "optB88-vdW": 1.14, "RPBE": 1.1, "range": "0.20 eV, 17% of their mean size (0.16 eV without RPBE)"}, "reaction_energy_eV": {"rev-vdW-DF2": -0.82, "r²SCAN+rVV10": -0.86, "optB88-vdW": -0.76, "RPBE": -0.66, "range": "0.20 eV, 26% of their mean size (0.10 eV without RPBE)", "signs": "agree"}, "rates": {"about": "By transition-state theory, at kT/h over the highest in free energy of the top and the two sides, with no tunnelling, diffusion or count of equivalent paths. Where two fragments meet, a constant is per site, and is to be multiplied by both coverages. The adsorbate's atoms vibrate harmonically on a rigid slab, with imaginary modes and those under 50 cm⁻¹ raised to that, which understates the entropy of what is loosely bound.", "°C": [200, 300, 400], "forward": {"rev-vdW-DF2_zero_point_change_to_the_top_eV": -0.03, "rev-vdW-DF2_prefactor_over_the_top_at_300_°C_per_s": "1.7e+13", "log10_rate_constant_per_s": {"rev-vdW-DF2": [0.6, 2.8, 4.4], "r²SCAN+rVV10": [-0.4, 2.0, 3.7], "optB88-vdW": [1.3, 3.4, 4.9], "RPBE": [1.7, 3.8, 5.2], "range": [2.1, 1.8, 1.5], "range_without_RPBE": [1.7, 1.4, 1.2]}}, "backward": {"rev-vdW-DF2_zero_point_change_to_the_top_eV": 0.02, "rev-vdW-DF2_prefactor_over_the_top_at_300_°C_per_s": "1.2e+14", "log10_rate_constant_per_s": {"rev-vdW-DF2": [-7.8, -3.9, -1.2], "r²SCAN+rVV10": [-9.2, -5.1, -2.2], "optB88-vdW": [-6.4, -2.8, -0.2], "RPBE": [-5.0, -1.6, 0.8], "range": [4.2, 3.5, 3.0], "range_without_RPBE": [2.8, 2.3, 2.0]}}}, "in_rev-vdW-DF2": {"apart": {"Cu(cyclo[CH2CH2CHCHCH2CHCHCH])(hfac)*": "Cu to 2 Al; C to 1 Al (×2); O to 1 Al (×2)", "Cu(hfac)*": "Cu to 3 Al and 1 Cu; O to 1 Al; C to 1 Al; O to 2 Al", "cyclo[CH2CH2CHCHCH2CHCHCH]*": "C to 1 Al (×4)"}, "along_the_path": {"before": {"eV_against_the_top_on_the_structures_mesh": -1.22, "parting_Cu1–C19_Å": 2.24, "bonded": "Cu to 2 Al; C to 1 Al (×2); O to 1 Al (×2)"}, "top": {"eV_against_the_top_on_the_structures_mesh": 0.0, "parting_Cu1–C19_Å": 3.55, "bonded": "Cu to 3 Al and 1 Cu; C to 1 Al (×2); O to 1 Al (×2); F to 1 Al"}, "after": {"eV_against_the_top_on_the_structures_mesh": -0.61, "parting_Cu1–C19_Å": 4.54, "bonded": "Cu to 6 Al and 1 Cu; C to 1 Al (×2); O to 1 Al (×2); F to 1 Al"}}, "at_the_top": {"bonds_to_the_slab_Å": {"Cu1–Al(s)": [2.29, 2.3, 2.44], "Cu1–Cu(s)": [2.8], "C4–Al(s)": [2.08], "O21–Al(s)": [1.86], "C25–Al(s)": [2.15], "O26–Al(s)": [1.79], "F30–Al(s)": [2.31]}, "own_bonds_Å": {"C2–C4": 1.48, "C4–C6": 1.54, "C6–C9": 1.51, "C9–C11": 1.35, "C11–C13": 1.49, "C13–C16": 1.53, "C2–C19": 1.35, "C16–C19": 1.51, "Cu1–O21": 2.02, "O21–C22": 1.35, "C22–C23": 1.35, "C23–C25": 1.5, "C25–O26": 1.42, "C25–C27": 1.52, "C27–F28": 1.35, "C27–F29": 1.36, "C27–F30": 1.41, "C22–C31": 1.52, "C31–F32": 1.36, "C31–F33": 1.37, "C31–F34": 1.35}, "bader_charge_e": -3.79, "bader_charges_e": {"Cu1": -0.69, "C2": -0.07, "C4": -0.54, "C6": 0.05, "C9": -0.08, "C11": -0.08, "C13": 0.05, "C16": 0.06, "C19": -0.05, "O21": -1.34, "C22": 0.57, "C23": -0.01, "C25": 0.06, "O26": -1.29, "C27": 1.62, "F28": -0.62, "F29": -0.65, "F30": -0.69, "C31": 1.71, "F32": -0.63, "F33": -0.63, "F34": -0.63}, "work_function_eV": {"clean": 4.06, "with_it": 4.33}, "d_band_centre_of_the_bonded_atoms_when_clean_eV": -3.83, "largest_move_of_a_slab_atom_Å": 0.59, "wavenumbers_cm-1": "33 39 45 52 54 57 64 73 73 76 78 107 138 139 143 151 167 193 201 212 225 244 259 275 279 299 305 314 331 372 378 383 458 472 491 507 518 538 550 594 618 633 662 670 693 699 711 718 773 787 814 818 836 869 893 918 923 951 967 973 984 1006 1017 1025 1037 1052 1076 1099 1112 1117 1151 1164 1188 1204 1229 1241 1255 1275 1305 1315 1345 1363 1385 1388 1396 1426 1461 1607 1629 1632 2844 2905 2910 2940 2944 2945 2965 2990 2996 3021 3040 3074", "structure_Å": "Cu1 0.00 0.00 0.92; C2 0.27 -3.05 2.86; H3 1.18 -3.35 2.32; C4 -0.92 -3.82 2.46; H5 -0.66 -4.90 2.53; C6 -2.24 -3.60 3.22; H7 -2.92 -4.42 2.94; H8 -2.07 -3.74 4.30; C9 -2.95 -2.30 2.95; H10 -3.87 -2.41 2.36; C11 -2.65 -1.04 3.33; H12 -3.35 -0.26 3.01; C13 -1.54 -0.51 4.19; H14 -2.03 0.03 5.02; H15 -1.02 0.27 3.62; C16 -0.52 -1.50 4.76; H17 0.06 -0.96 5.52; H18 -1.05 -2.30 5.30; C19 0.46 -2.07 3.77; H20 1.47 -1.65 3.82; O21 0.52 1.72 1.85; C22 0.13 2.43 2.93; C23 -1.01 3.12 3.11; H24 -1.06 3.65 4.06; C25 -2.20 3.29 2.20; O26 -3.01 2.13 2.03; C27 -3.07 4.35 2.87; F28 -3.47 4.02 4.12; F29 -2.45 5.55 2.96; F30 -4.27 4.58 2.19; C31 1.21 2.42 3.99; F32 1.51 1.14 4.37; F33 2.36 2.96 3.51; F34 0.88 3.10 5.11; Cu(s) -1.55 1.45 -0.91; Al(s) 0.82 2.13 0.07; Al(s) -2.01 -0.92 0.29; Al(s) 1.03 -1.84 0.02; Al(s) -1.23 -3.85 0.40; Al(s) -1.65 3.79 0.19; Al(s) -3.68 1.58 0.46; Al(s) -4.25 4.58 -0.12"}}, "notes": ["Whatever has over nine atoms other than H is in a wider cell than the rest. Each energy is taken against its own cell's clean slab.", "Past the top further bonds part, to give Cu* + cyclo[CH2CH2CHCHCH2CHCHCH]* + hfac*, so the path doesn't end at the equation's products, and any backward rate follows only from detailed balance."], "doubts": ["Some of these results are doubtful; see the notes after them."], "notes_on_the_results": {"doubts": ["Cu(cyclo[CH2CH2CHCHCH2CHCHCH])(hfac)* has a pose 0.33 eV lower in rev-vdW-DF2 that counts as broken, though its Cu–O distance is only 2.41 Å, so its energy depends on where a bond is taken to end.", "On a rigid slab the saddle has no imaginary mode, so its lowest one is left out of the rates."]}, "run_times": ["a search for a fragment's poses with the learned potential PET-MAD (144 atoms): 2,258 s on 16 vCPUs (Intel Xeon).", "a search for a step's saddles with the learned potential PET-MAD (144 atoms): 8,476 s on 16 vCPUs (Intel Xeon).", "rev-vdW-DF2 search for a saddle and its ends in our DFT code, with the learned potential PET-MAD choosing the steps (144 atoms): 4,185 s on 16 vCPUs (Intel Xeon).", "rev-vdW-DF2 relaxation of a slab in our DFT code (110 atoms): 31 s on 16 vCPUs (AMD EPYC).", "rev-vdW-DF2 single point on a slab in our DFT code, with a search for lower electronic states, 3 runs (110 to 144 atoms): 31 to 924 s each on 16 vCPUs (AMD EPYC, Intel Xeon).", "r²SCAN+rVV10 single point on a slab in our DFT code, with a search for lower electronic states, 2 runs (110 to 144 atoms): 165 to 218 s each on 16 vCPUs (AMD EPYC).", "optB88-vdW single point on a slab in our DFT code, with a search for lower electronic states, 2 runs (110 to 144 atoms): 66 to 77 s each on 16 vCPUs (AMD EPYC).", "RPBE single point on a slab in our DFT code, with a search for lower electronic states, 2 runs (110 to 144 atoms): 41 to 128 s each on 16 vCPUs (AMD EPYC, Intel Xeon).", "searches for saddles and their ends with a learned potential, and not DFT (144 atoms): 35 s on one shared H100.", "rev-vdW-DF2 force constants of an adsorbate by finite differences in our DFT code, 6 runs (144 atoms): 703 to 2,608 s each on 16 vCPUs (AMD EPYC, Intel Xeon)."]}